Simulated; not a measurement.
{"formula": "C22H24CuN6O10", "space_group": "P-1", "property": "Bader charges", "method": {"name": "r²SCAN+rVV10, with Bader's analysis of the density", "program": "our DFT code", "known_error": "In our tests on over 100 crystals, our DFT code's and VASP's mean charges of an element differed by 0.01 e in the median, and by about 0.3 e at most, in perchlorates, where our DFT code's match a calculation with all the electrons."}, "notes": ["Sites are numbered by element in the order of the structure's list, and are given only where an element's atoms differ by 0.05 e or more.", "A Bader charge is not an oxidation state: in a salt it's usually smaller, and in an alloy it also counts how the atoms share the space.", "Our own script averages the atoms' charges, and gives any maximum of the density on a bond between two like atoms of a non-metal or metalloid to those atoms.", "The remaining notes are on the crystal's structure and ground state.", "r²SCAN binds monovalent Cu in oxides too weakly against divalent Cu and the metal, by about 0.1 eV for each Cu atom in our test against measurement. So it makes Cu₂O unstable against CuO and Cu, though the real one is stable.", "Without a U, the gap in r²SCAN+rVV10 of a compound with moments on an open d shell can be several times too narrow.", "r²SCAN+rVV10 can choose the wrong magnetic order, or give one to a crystal that really has none."], "caution": "The crystal's structure or ground state is in some doubt; see the notes after the results.", "values": {"mean_charges_e": {"N": -1.35, "H": 0.27, "Cu": 1.22, "C": 0.59, "O": -1.26}, "charges_of_unlike_sites_e": {"N1": -1.37, "N2": -1.32, "N3": -1.38, "H1": 0.56, "H2": 0.09, "H3": 0.08, "H4": 0.06, "H5": 0.05, "H6": 0.16, "H7": 0.22, "H8": 0.13, "H9": 0.56, "H10": 0.63, "H11": 0.07, "H12": 0.64, "C1": -0.01, "C2": 0.42, "C3": 0.38, "C4": 0.54, "C5": 1.09, "C6": -0.01, "C7": 1.8, "C8": 0.52, "C9": 1.76, "C10": -0.01, "C11": -0.02, "O1": -1.27, "O2": -1.22, "O3": -1.28, "O4": -1.26, "O5": -1.25}, "mean_basin_volumes_Å3": {"N": 13.4, "H": 4.7, "Cu": 9.8, "C": 9.1, "O": 17.0}}, "structure": {"cell": {"a": 6.942, "b": 8.11, "c": 10.797, "alpha": 90.95, "beta": 94.06, "gamma": 103.02}, "sites": [["N", "2i", 0.0167, 0.3498, 0.2904], ["N", "2i", 0.1834, 0.8667, 0.0694], ["N", "2i", 0.206, 0.5667, 0.3874], ["H", "2i", 0.0364, 0.7723, 0.7483], ["H", "2i", 0.027, 0.634, 1.0034], ["H", "2i", 0.0779, 0.8285, 0.4803], ["H", "2i", 0.0395, 0.8702, 0.3214], ["H", "2i", 0.162, 0.2295, 0.5962], ["H", "2i", 0.2454, 0.5554, 0.7389], ["H", "2i", 0.3133, 0.3417, 0.3571], ["H", "2i", 0.3007, 0.4874, 0.0739], ["H", "2i", 0.3289, 0.6467, 0.4362], ["H", "2i", 0.4302, 0.1318, 0.5438], ["H", "2i", 0.3918, 0.3375, 0.8178], ["H", "2i", 0.4526, 0.8416, 0.5741], ["Cu", "1a", 0, 0, 0], ["C", "2i", -0.0055, 0.7785, 0.393], ["C", "2i", 0.0275, 0.6097, 0.3591], ["C", "2i", 0.0927, 0.5291, 0.7021], ["C", "2i", 0.1651, 0.7009, 0.0517], ["C", "2i", 0.1968, 0.4097, 0.345], ["C", "2i", 0.3164, 0.6224, 0.0902], ["C", "2i", 0.3126, 0.0033, 0.7552], ["C", "2i", 0.3493, 0.9631, 0.1269], ["C", "2i", 0.3553, 0.1505, 0.1293], ["C", "2i", 0.4873, 0.7202, 0.1515], ["C", "2i", 0.5048, 0.8933, 0.1728], ["O", "2i", 0.158, 0.9594, 0.811], ["O", "2i", 0.2061, 0.1911, 0.0707], ["O", "2i", 0.3245, 0.9767, 0.6412], ["O", "2i", 0.4879, 0.2194, 0.4865], ["O", "2i", 0.4981, 0.2508, 0.183]], "relaxed_in": "r²SCAN+rVV10", "starting_structure": "a measured one from the Crystallography Open Database"}, "ground_state": {"method": "r²SCAN+rVV10", "program": "our DFT code", "energy_above_hull_meV_per_atom": 180, "magnetic_order": "ferromagnetic", "kind_of_order_is_decided_in_this_method": false}, "notes_on_the_results": {"notes": ["The basins leave out 3% of the cell, where the density is under 0.001 electrons per bohr³.", "The remaining notes are on the crystal's structure and ground state.", "The magnetic order is undecided, since the lowest states are too close to rank with confidence."]}, "run_times": {"this_property": ["Our DFT code, r²SCAN+rVV10 single point with Bader charges (63 atoms, 72 k-points, spin-polarised): 2.4 min on 16 vCPUs (AMD EPYC)."]}}